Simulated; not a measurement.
{"formula": "BaAgSeF", "space_group": "P4/nmm", "property": "point defect", "of": {"defect": "Ag vacancy"}, "method": {"name": "r²SCAN supercell at one k-point, searched from several starting structures in PBEsol, corrected for its size, and set against HSE06's band edges", "program": "VASP 6.6.1, with our DFT code for the band edges and the permittivity, and pydefect 0.10.1 for the correction"}, "notes": ["Charges from +1 to −1 were calculated, in a supercell of 48 atoms whose images lie 9.7 Å apart. There, at one mean-value k-point, away from Γ, VASP relaxed six defect structures with PBEsol, and then, with r²SCAN, the best at each charge that the defect held. A relaxation stops, often at its first step in the second functional, once it is predicted to gain under 4 meV more in the first or 8 meV in the second, and that gain is counted. One that runs out of steps may have up to 50 meV left. The size correction (after Kumagai and Oba) uses a static permittivity of 12.7 to 14.8 by axis.", "The remaining notes are on the crystal's structure and ground state.", "r²SCAN puts Cu's and Ag's filled d levels too high, so such a compound's gap is typically 0.6 to 1.1 eV too narrow, and can close."], "structure": {"origin_choice": 2, "cell": {"a": 4.354, "c": 9.489}, "sites": [["Ag", "2a", 0.75, 0.25, 0], ["Ba", "2c", 0.25, 0.25, 0.3411], ["Se", "2c", 0.25, 0.25, 0.8185], ["F", "2b", 0.75, 0.25, 0.5]], "relaxed_in": "r²SCAN", "starting_structure": "a calculated one from the Materials Project"}, "values": {"host_band_gap_eV": 2.27, "stable_charges": [0, -1], "transition_levels": [{"charges": "0/-1", "above_valence_band_eV": 0.07, "below_conduction_band_eV": 2.19, "kind": "shallow acceptor"}], "formation_energy_with_fermi_level_at_valence_band_top_eV": {"0": 0.88, "-1": 0.95}, "formation_energy_with_fermi_level_in_mid_gap_eV": -0.18, "growth_for_these_energies": {"favours_the_defect": "most", "chemical_potentials_from_elements_at_0_K_eV": {"Ag": -0.39}, "in_equilibrium_with": ["solid BaSeF (structure by analogy)"]}, "opposite_growth": {"chemical_potentials_from_elements_at_0_K_eV": {"Ag": 0.0}, "in_equilibrium_with": ["elemental Ag"], "adds_to_formation_energy_eV": 0.39}}, "ground_state": {"method": "r²SCAN", "program": "our DFT code", "energy_above_hull_meV_per_atom": 0, "magnetic_order": "none"}, "notes_on_the_results": {"notes": ["Aligned by the mean electrostatic potential, HSE06's valence-band top lies 0.39 eV below r²SCAN's, and its conduction-band bottom 0.17 eV above r²SCAN's, whose gap is 1.71 eV with the supercell's settings. Unless it is said below, a deep level stays put while those edges move, so its depth changes by that edge's shift.", "The level (0/−1) is shallow: no deeper state of its hole was found by a search that began in PBEsol, and a hydrogen-like model with a calculated band mass of 1.1 free-electron masses binds it by roughly 0.075 eV.", "At a charge of −1, its 4 nearest Se (at first 2.78 Å away) move by under 0.05 Å on average, and its 4 nearest Ag (at first 3.08 Å away) move about 0.1 Å inwards.", "F₂ is taken as no richer than at 1000 K and 1 bar, and all else is at 0 K. With the Fermi level less than 1.32 eV below the conduction-band bottom its energy is below zero, so it would form until it had pushed the Fermi level back."], "on_the_method": {"known_error": "This sort of defect wasn't checked systematically, but donors' levels deeper than 0.1 eV were 0.4 eV from measured ones on average, and anion vacancies' 0.6 eV; formation energies were 0.5 eV off for Schottky and Frenkel pairs, nearly all in halides, and a like calculation of neutral oxygen vacancies was 0.8 eV off."}}, "run_times": {"this_property": ["Our DFT code, r²SCAN single point (8 atoms, 64 k-points): 11 s on 4 vCPUs (AMD EPYC).", "Our DFT code, HSE06 single point (8 atoms, 64 k-points): 13 s on 16 vCPUs (AMD EPYC).", "Our DFT code, r²SCAN single point with band energies (8 atoms, 147 k-points, bands at 4 k-points): 11 s on 4 vCPUs (AMD EPYC).", "Our DFT code, r²SCAN DFPT Γ-point phonons, permittivity and Born charges with their ground state (8 atoms, 72 k-points, further k-points of its own for the field's response): 31 s on 16 vCPUs (AMD EPYC).", "pydefect, finite-size charge corrections, 5 runs: 3 to 4 s each on 4 vCPUs (AMD EPYC), summing to 16 s.", "Its runs, timed or not, include those on the perfect crystal, and any on an element, but not those behind its hull of competing phases."]}}